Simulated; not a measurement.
{"formula": "Sr3SnSe4", "space_group": "P4/mmm", "property": "orbital make-up of the electronic states", "method": {"name": "r²SCAN+rVV10, with Löwdin's projections of the states", "program": "our DFT code", "known_error": "In our tests on 61 crystals, our DFT code and VASP agreed within 0.05 eV on a centre and 1 point on a share nine times in ten, but another choice of orbitals often changes a share by 10 to 60% of itself, and typically moves a centre by 0.1 eV, or by 0.3 for an early metal's d and 0.7 for a metal's p."}, "notes": ["Our DFT code projects the states on free atoms' orbitals, made orthogonal by Löwdin's method, and our own script averages over energy, so counts and shares are approximate.", "A shell's centre is the mean energy of the middle 80% of its filled states, over all its element's atoms, and its marks are the means around their 10% and 90% points. Its count includes its share of the bonds, so a formally empty shell has one too.", "Energies are from the valence-band top, and states are counted down to −17 eV. A shell may have gaps between its marks, so its centre is a mean and needn't be a level. Weight in a distant band can pull a mark far out, and the centre too.", "The shares of the highest filled and the lowest empty state are means over any states that are degenerate with them. Those within 0.3 eV can differ, since a flatter band nearby can outweigh that state.", "The rest of the states lies in shells that aren't named, such as most elements' outer s, or in no orbital, as between the atoms. Most metals' empty p shells aren't projected on, so their neighbours' counts and shares take in part of that weight.", "The empty d shell of Sr is projected on for the shares, and not for the counts.", "The d shell of Sr is wide enough to take in part of the neighbours' states, so its weight in the filled states can be too high.", "These states are calculated without spin–orbit coupling, which would split Se 4p and Sn 5p."], "caution": "The crystal's structure or ground state is in some doubt; see the notes after the results.", "values": {"filled_shells": {"Sn 5s": {"electrons_per_atom": 1.9, "centre_eV": -6.01, "lower_mark_eV": -8.2, "upper_mark_eV": -0.9}, "Sn 5p": {"electrons_per_atom": 1.7, "centre_eV": null, "lower_mark_eV": null, "upper_mark_eV": -1.8}, "Se 4p": {"electrons_per_atom": 5.2, "centre_eV": -2.49, "lower_mark_eV": -3.7, "upper_mark_eV": -1.6}}, "shares_within_0.3_eV_of_the_valence_band_top_percent": {"Se 4p": 49, "Sn 5s": 32, "Sn 5p": 9, "Sr 4d": 8, "the rest": 3}, "shares_within_0.3_eV_of_the_conduction_band_bottom_percent": {"Sn 5p": 73, "Se 4p": 9, "Sn 5s": 2, "Sr 4d": 1, "the rest": 15}, "shares_of_the_highest_filled_state_percent": {"Se 4p": 53, "Sn 5s": 36, "Sr 4d": 9, "the rest": 2}, "shares_of_the_lowest_empty_state_percent": {"Sn 5p": 81, "Se 4p": 3, "the rest": 16}}, "structure": {"cell": {"a": 4.371, "c": 12.399}, "sites": [["Sr", "1a", 0, 0, 0], ["Sr", "2h", 0.5, 0.5, 0.2531], ["Sn", "1b", 0, 0, 0.5], ["Se", "1c", 0.5, 0.5, 0], ["Se", "1d", 0.5, 0.5, 0.5], ["Se", "2g", 0, 0, 0.2532]], "relaxed_in": "r²SCAN+rVV10", "starting_structure": "a calculated one, made by putting other elements into a structure from the Materials Project or the Crystallography Open Database and relaxing it with the learned potential PET-OMat"}, "ground_state": {"method": "r²SCAN+rVV10", "program": "our DFT code", "energy_above_hull_meV_per_atom": 23, "magnetic_order": "none"}, "notes_on_the_results": {"notes": ["Part of Sn 5p lies far down, among the s bands, which pull its lower mark down to −10.9 eV, and can pull its centre too, which comes out at −3.88 eV, so neither is given as a value.", "The remaining notes are on the crystal's structure and ground state.", "At its size, the gap in r²SCAN+rVV10 is typically 20 to 40% too narrow, by our tests, and can be under half the real one."]}, "run_times": {"this_property": ["Our DFT code, r²SCAN+rVV10 single point with density of states, 2 runs (8 atoms, 147 k-points, 845-point k-mesh for the density of states): 11 to 13 s each on 16 vCPUs (AMD EPYC).", "Of these, the runs added for the analysis of the shells (methods run: r²SCAN+rVV10) used 2.9 vCPU-minutes.", "Of these, the runs added for the analysis of the band edges (methods run: r²SCAN+rVV10) used 3.5 vCPU-minutes.", "A calculation may also rest on runs that weren't added for it."]}}